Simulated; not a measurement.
{"property": "structure and energy of a dislocation's core", "host": "GaN", "host_structure": "wurtzite", "dislocation": "threading mixed (a+c) dislocation", "burgers_vector": "1/3⟨11-23⟩, 6.08 Å long", "line": "[0001]", "glide_plane": "{1-100}", "form": "another bonding, which relaxed from the start '5/7 ring' (rings as seen along the line)", "series": "The threading mixed (a+c) dislocation by host and by form, and the dislocations of GaN.", "cell": "A periodic cell of 336 atoms, 5.2 Å long along the line, has two straight dislocations of opposite sign. Each lies 17 Å from the nearest other, and the cell was strained to cancel its mean stress, except along the line.", "method": "Plane-wave PAW DFT, at 0 K, with no vibrations or spin–orbit coupling. Every run has a cutoff of 330 eV (the middle of its fade, and below the program's default for many elements) and Gaussian smearing of 0.01 eV. r²SCAN relaxed the structures, at its own lattice. The values in HSE06 and a dielectric-dependent r²SCAN hybrid (18.4% exact exchange, which is 1/ε∞ in r²SCAN) are single points on those. Each supercell's energy follows the DFT code's search for lower electronic states, magnetic ones included. Forces are under 0.005 eV/Å on a 1×1×2 k-mesh that is shifted by a quarter step. The final energies and bands are on Γ-centred meshes, of 1×1×8 in r²SCAN, and 1×1×4 in HSE06 and the dielectric-dependent r²SCAN hybrid.", "search": "Classical potentials, fitted to other crystals of this sort or to this one, relaxed 2397 starts from elasticity, some after heating. DFT relaxed 3 of their low or well-known forms. It also relaxed 3 from further searches in this crystal or its relatives, by DFT or with a potential's help. The learned potential PET-MAD then relaxed 320 random leaps from the lowest, and DFT relaxed 1 of its other forms. Only neutral, stoichiometric cells of this period were tried.", "definition": "Energies are for each Å of one dislocation, as the mean of the two. The excess is over the same atoms in the perfect crystal, and depends on this cell. The core's energy is that less the array's anisotropic elastic energy, such that a lone dipole of width d along x has 2 E_core + 2 K ln(d/b). So it depends on the choice of b as the core's radius. The excess volume is the cell's over the crystal's for the same atoms, at the crystal's length along the line. Forms are compared by the core's energy, with r²SCAN's elastic energies in every method.", "known_errors": "This kind of calculation missed its check against measurements. Only 4 of 11 HSE06 level depths were within a factor of 1.5 (median error 61%), and those of partials in CdTe, ZnSe and GaN, which charge each other in these cells, were 680–850% too deep. r²SCAN matched 9 of 11 imaged forms, no better than guessing, missing AlN's edge and GaN's mixed core. Two spacings in CdTe were 1% and 11% too wide. Energies and bond lengths are unchecked. For the lowest forms of 12 partials and Lomer dislocations, a cell with 1.8 times the atoms changed the core's energy by 0.005 eV/Å (2%) on average, and the array's HSE06 gap by 0.05 eV (5%). Split and metallic cores can change several times as much. In 19 random cases, twice as many leaps from another seed found a lower form twice, by up to 0.015 eV/Å (4%), and once missed the first search's, by 0.07 eV/Å (12%). In 58 tests of r²SCAN, PBEsol and RPBE on small cells, these settings gave forces within 0.5% of those at 600 eV with the default cores.", "doubts": ["Some of these results are doubtful; see the notes after them."], "excess_energy_eV_per_ang": {"r²SCAN": 4.072, "HSE06": 4.13, "dielectric-dependent r²SCAN hybrid": 4.258}, "agreement": "They span 0.186 eV/Å, or 4% of their mean size.", "in_r²SCAN": {"core_energy_eV_per_ang": 2.569, "elastic_energy_eV_per_ang": 1.502, "prefactor_K_eV_per_ang": 2.103, "excess_volume_ang3_per_ang": 2.5, "crystal": {"lattice_ang": {"a": 3.184, "c": 5.184}, "stiffness_GPa": {"C11": 364, "C12": 133, "C13": 95, "C33": 401, "C44": 98}}}, "forms": {"energy_over_r²SCAN's_lowest_form_eV_per_ang": {"a bonding from a further search, split or spread over 8 Å": {"r²SCAN": 0.0, "HSE06": 0.0, "dielectric-dependent r²SCAN hybrid": 0.0}, "another bonding, which relaxed from the start '5/7 ring' (rings as seen along the line)": {"r²SCAN": 0.293, "HSE06": 0.287, "dielectric-dependent r²SCAN hybrid": 0.307}}, "agreement": "No method puts another form more than 0.005 eV/Å below r²SCAN's lowest.", "starts_that_gave_no_form_of_their_own": {"double 5/6 ring, around a split column": "It became another, higher form."}}, "Kohn_Sham_levels": {"about": "In eV above the perfect crystal's valence edge, as the potential at the atoms farthest from the cores places it, and at the mesh's k-points. They include the shifts from the array's strain. Where has_gap is false, bands overlap or are partly filled. bands has up to four filled and four empty ones that reach into the gap (in a magnetic cell each is one spin's), each as its lowest and highest level, its filling, and at its end nearest mid-gap its shares within 2.3 bonds of each core (where an even spread gives 0.07).", "r²SCAN": {"crystal's_gap": 2.37, "highest_filled_level": 0.79, "lowest_empty_level": 1.88, "has_gap": true}, "HSE06": {"crystal's_gap": 3.21, "highest_filled_level": 0.75, "lowest_empty_level": 2.66, "has_gap": true, "bands": [[0.17, 0.29, 1.0, 0.35, 0.35], [0.18, 0.33, 1.0, 0.25, 0.24], [0.31, 0.75, 1.0, 0.24, 0.3], [0.31, 0.75, 1.0, 0.29, 0.23], [2.66, 3.51, 0.0, 0.19, 0.19], [3.05, 3.52, 0.0, 0.33, 0.33]]}, "dielectric-dependent r²SCAN hybrid": {"crystal's_gap": 3.7, "highest_filled_level": 0.76, "lowest_empty_level": 3.13, "has_gap": true}}, "structure_in_r²SCAN": {"about": "z is along the line, and y normal to {1-100}. The atoms nearest to a core are given as element, x, y and z in Å from its middle, and Löwdin charge in e (less the cell's mean). Atoms count as bonded within 1.2 times the crystal's bond, and like ones that share no unlike neighbour within 1.22 times their covalent radii's sum and 1.4 bonds (1.5 if both lack a neighbour).", "cell_ang": [[19.13, -19.4, 2.33], [19.13, 19.4, -2.86], [0.0, 0.0, 5.18]], "one of the two cores": {"period_ang": 5.18, "in_5.18_ang_of_line": {"rings_of_3_4_5_or_7_atoms": {}, "atoms_without_their_four_usual_neighbours": {"Ga bonded to 3 N": 2, "N bonded to 3 Ga": 2}}, "shortest_and_longest_bonds_ang": {"Ga–N": [1.83, 2.18]}, "least_and_greatest_bond_angle_deg": [86, 141], "least_and_greatest_Voronoi_volume_percent_over_the_crystal's": [-9.2, 37.4], "atoms": ["N 1.72 -0.66 4.33 -0.82", "N -0.92 -1.81 0.34 -0.84", "Ga -0.99 -1.85 3.68 0.82", "Ga 2.02 -0.59 2.53 0.82", "Ga 0.48 2.12 2.91 0.84", "Ga 1.93 1.03 0.07 0.85", "N 0.49 2.18 4.85 -0.83", "N -1.27 1.94 1.99 -0.82", "N 1.99 1.21 2.02 -0.83", "Ga -1.34 2.03 0.04 0.84", "N -2.45 -0.90 2.66 -0.81", "Ga -2.51 -0.87 0.69 0.83", "Ga -2.75 1.03 2.89 0.84", "N -2.83 0.92 4.86 -0.81", "Ga -0.59 -3.55 1.16 0.82", "Ga 3.13 -1.81 4.81 0.83", "N 3.19 -1.74 1.59 -0.81", "N -0.52 -3.62 3.13 -0.81"]}}, "notes_on_the_results": {"doubts": ["Electron microscopy finds half of these cores as a double 5/6 ring, and the rest split more widely than the lowest form here (Rhode et al., 2015). In r²SCAN our double 5/6 start ended about 0.2 eV/Å above the 5/7 one, which disagrees with that.", "The lowest form is in two parts, which the subtracted elastic energy takes as one thin line. "]}, "run_times": ["r²SCAN relaxations of a clean dipole's atoms and cell, in the DFT code, 6 runs (336 atoms): 732 to 1,260 s each on 16 vCPUs (AMD EPYC).", "r²SCAN single point of a clean dipole, with a search for lower electronic states, in the DFT code (336 atoms): 25 s on one H200.", "HSE06 single point of a clean dipole, with a search for lower electronic states, in the DFT code (336 atoms): 45 s on one H100.", "dielectric-dependent r²SCAN hybrid single point of a clean dipole, with a search for lower electronic states, in the DFT code (336 atoms): 56 s on one H200.", "a search for other forms of the cores, with the learned potential PET-MAD, 2 runs (336 atoms): 332 to 605 s each on 16 vCPUs (AMD EPYC, Intel Xeon).", "r²SCAN single point of the perfect supercell, with a search for lower electronic states, in the DFT code (336 atoms): 19 s on one H200.", "HSE06 single point of the perfect supercell, with a search for lower electronic states, in the DFT code (336 atoms): 33 s on one H200.", "dielectric-dependent r²SCAN hybrid single point of the perfect supercell, with a search for lower electronic states, in the DFT code (336 atoms): 45 s on one H200."]}